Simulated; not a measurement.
{"title": "HBr breaking the Ge–Ge back bond of (*Ge)₂(*GeH)GeH, on Ge(100)-(2×1), with one H on each dimer atom", "sort": "cleavage of a back bond", "process": "chemical etching, by neutral molecules or atoms in a vacuum, with no ions, light or solvent", "equation": "(*Ge)₂(*GeH)GeH + HBr(g) → (*Ge)(*GeH)GeHBr + *GeH", "notation": "A star marks an atom that is bound to the rest of the solid, a dot a dangling bond, and (g) one molecule or atom in the gas.", "surface": "Ge(100)-(2×1), with one H on each dimer atom.", "molecules": ["HBr, hydrogen bromide"], "series": [{"series": "A molecule breaks one of a surface atom's bonds (the proton's relay: none; the surface: Ge(100)-(2×1), with one H on each dimer atom; the site: 1; the bond: to *Ge (a back bond); the atom's end groups: H; the atom's bonds to the solid: 3)", "what_changes": "the etchant", "here": "HBr"}, {"series": "A molecule breaks one of a surface atom's bonds (the etchant: HBr; the proton's relay: none; the surface: Ge(100)-(2×1), with one H on each dimer atom; the site: 1; the atom's end groups: H; the atom's bonds to the solid: 3; the kind of bond: one to the solid)", "what_changes": "the bond", "here": "to *Ge (a back bond)"}, {"series": "A molecule breaks one of a surface atom's bonds (the etchant: HBr; the proton's relay: none; the surface: Ge(100)-(2×1), with one H on each dimer atom; the site: 1; the bond: to *Ge (a back bond); the atom's bonds to the solid: 3)", "what_changes": "the atom's end groups", "here": "H"}, {"series": "A molecule breaks one of a surface atom's bonds (the etchant: HBr; the proton's relay: none; the atom's end groups: H; the atom's bonds to the solid: 3; the kind of bond: one to the solid)", "what_changes": "the surface and its site, and where an atom has unlike bonds the one that breaks", "here": "Ge(100)-(2×1), with one H on each dimer atom; site 1; (*Ge)₂(*GeH)GeH; bond to *Ge (a back bond)"}], "method": {"slab": "The slab was cut from the bulk crystal, with 7 atomic layers and an H-capped back. The lowest 2 layers and their H are held. For this record DFT relaxed all but the 32 held atoms of the slab's 80 (Ge₅₆H₂₄), in a periodic cell of 11.31 by 11.31 Å at 90° (1.28 nm²) that is 27.5 Å high. The cell's sides and the held atoms' places were set beforehand, with our DFT code, another plane-wave PAW code.", "dft": "Plane-wave PAW DFT in VASP 6.6.1, with a cutoff of 500 eV, a 2×2 mesh of k-points shifted from Γ by 0.5 and 0.5 of a step, Gaussian smearing of 0.01 eV and a dipole correction. Each gas is one molecule in a box, at the same cutoff. The PAW datasets are VASP's Br_GW, Ge_GW, Ge_d and H_GW, whose projectors are applied in real space on slabs. Of an element's two, the one with the d shell as valence is for its atoms in the bonds that the search named, those that leave, those bound to N, O or F before the step, and a gas's. Structures were converged on r²SCAN+rVV10's own forces, to 0.03 eV/Å unless a doubt says otherwise, by our optimiser, in which a learned potential only chooses the next point. A few later relaxations took BFGS steps instead. Each energy is then a single point from a fresh start, with its total moment held at a whole number. Where a closed shell on a slab had orbitals that polarise easily, or a narrow gap, a start with opposed moments was tried too, and a triplet if that won, if the gap was narrow or, in r²SCAN+rVV10, if one atom had filled and empty levels close together. A molecule with a small gap was tried at other total moments. Other methods began from r²SCAN+rVV10's moments, and on a slab kept an open shell's total. The lowest state is given, and that search can miss a lower one. The values in HSE06-D3(BJ), rev-vdW-DF2 and RPBE are such single points on r²SCAN+rVV10's structures, and not those methods' own minima or saddles. RPBE has no dispersion term, so can put a state that dispersion binds, as it does a large adsorbed molecule, far too high. Short launches in RPBE start each run, seed its spins, and print the charges of r²SCAN+rVV10's orbitals, which they then hold still. Their energies and forces, of which VASP can warn, aren't used. HSE06's exact exchange is on VASP's coarser grid (PRECFOCK = Fast), which by an estimate puts about 1% of such cases off by 0.02 to 0.05 eV, or over 10% of a small value.", "search": "Paths were searched with the potential PET-MAD (PET-MAD-S 1.6, learned from r²SCAN without spin), with D3(BJ) added. From 2 choices of reacting atoms it relaxed 286 poses with the bonds half made, tried to climb from 4 of them to saddles, and drove the bonds from 78 other starts, and found 1 path. One of the lowest paths was then tried in DFT. A path, or another reaction altogether, may exist. Beside those counts, a second search from 22 new starts, with another learned potential, offered DFT no further path.", "zero_point_terms": "They are harmonic, from the vibrations of 12 atoms at and around the reacting bonds, with all the others held. DFT's are from central differences of 0.03 Å, which soften the turning of an X–H, so that a free H₂'s or HF's reads up to about 200i cm⁻¹. "}, "known_errors": ["Where 17 saddles from the same search were set against experiments, mostly for small molecules on silicon and metals, r²SCAN+rVV10's energy from the gas was off by 0.38 eV on average (70% of their mean size), and too low in 16. Against seven measured activation energies of eliminations from silanes, halodisilanes and germanes in the gas, r²SCAN+rVV10 with zero-point terms was off by 0.18 eV on average (8%), and missed our mark on the changes between like reactions (0.28 eV off, or about 100% of their mean size). On those molecules ωB97M-V (7%) and CCSD(T) (5%) met our marks. The highest step of one atom's removal didn't predict the measured activation energies of eight whole etches of Si and SiO₂, and missed our mark. Three of those, all by halogens or their atoms, had a stage for which no path to a stable product was found, and the other five were off by 0.8 eV on average (about 80%). These checks, and any counts of repeated searches, are from calculations in our DFT code, another code. The quickest 26 of 28 steps that were searched afresh in both codes had the same sort of outcome, though in one a search found only a part of the path. Their r²SCAN+rVV10 barriers and other energies differed by a mean 0.018 eV (under 2%), and by at most 0.05 eV but for two reaction energies (0.13 and 0.28 eV), whose searches probably found different products. The other 2 weren't compared.", "In a random 44 steps with a whole barrier, a harder search from another seed moved that by a mean 0.04 eV (3%), and lowered no highest saddle by over 0.05 eV, but in two it found only a barrier 0.3 or 0.5 eV (5 or 48%) higher. Of eight with a partial or stray path, it lowered one by 1.05 eV (75% of those barriers' mean). Of 11 with no barrier, it gave a saddle in one. ", "Energies are electronic ones, extrapolated to no smearing, with no zero-point, thermal or entropy terms and no spin–orbit coupling. They hold for this slab and coverage, and the slab's size wasn't varied for this case."], "reacting_bonds": {"mechanism_searched": "The reacting Ge atom gains Br, and the Ge atom from which it parts gains H.", "where_the_product's_search_began": "directly", "bonds_to_form": ["Ge49–Br81", "Ge42–H82"], "bonds_to_break": ["Br81–H82", "Ge49–Ge42"]}, "outcome": "No path for this step was found, so the barrier is unknown. The search ended thus: “The path has a hump, at which no saddle was found.” The product is the lowest that a separate search with the potential found, relaxed by DFT. That was the first search's, and a lower one was then found.", "values": [{"quantity": "barrier", "definition": "No path was found.", "eV": null}, {"quantity": "adsorption energy", "definition": "The energy of the adsorbed complex less that of the reactants apart. It's negative where the gas binds, before it reacts. Only places near the reacting sites were searched.", "eV": {"r²SCAN+rVV10": -0.21, "HSE06-D3(BJ)": -0.29, "rev-vdW-DF2": -0.22, "RPBE": 0.15}, "agreement": "The slab's 3 methods with dispersion agree on the sign, and span 0.08 eV, or 38% of r²SCAN+rVV10's value. RPBE, without dispersion, has the opposite sign to r²SCAN+rVV10.", "zero_point_term_to_add_eV": {"r²SCAN+rVV10": 0.03}}, {"quantity": "reaction energy", "definition": "The energy of the surface after the step less that of the reactants apart. It's negative where the step releases energy.", "eV": {"r²SCAN+rVV10": -0.02, "HSE06-D3(BJ)": -0.04, "rev-vdW-DF2": -0.01, "RPBE": 0.4}, "agreement": "The slab's 3 methods with dispersion agree on the sign, and span 0.03 eV.", "zero_point_term_to_add_eV": {"r²SCAN+rVV10": 0.06}}, {"quantity": "reaction energy to the lowest product found", "definition": "The same equation's energy, to the lowest product found, which was built from another form of it by exchanging the places of unlike groups on one or two atoms, and relaxed by DFT. No path to that product was calculated. This case's series take this value. Its route or site: directly. In it Ge42 is bonded to H82, Ge37, Ge34 and Ge50; Ge49 is bonded to H73, Br81, Ge52 and Ge41; Br81 is bonded to Ge49; H82 is bonded to Ge42.", "eV": {"r²SCAN+rVV10": -0.08, "HSE06-D3(BJ)": -0.09, "rev-vdW-DF2": -0.08, "RPBE": 0.34}, "agreement": "The slab's 3 methods with dispersion agree on the sign, and span 0.01 eV. RPBE, without dispersion, has the opposite sign to r²SCAN+rVV10."}], "states": {"about": "All of these are r²SCAN+rVV10's, unless a key names another method. An atom's number is its place in the cell, and a bonded neighbour is any atom within about 1.3 times the sum of the covalent radii, which at a saddle can be a mere contact. Energies count from the surface before the step, with any arriving gas far away. Stiff vibrations are the harmonic ones above 1300 cm⁻¹, of the atoms around the reacting bonds alone. A slab's gap and edges are those of the whole thin slab at its k-points, surface states and underside included, so they aren't the material's own. Those points omit Γ, so they can overstate even the slab's gap, and serve only to compare states. Where a molecule has no bound empty level, its LUMO is a state of its box. The dipole is the whole cell's, and is positive where its positive end is on top. Bader's charges are left out where their basins were doubtful, and on a slab with covalent bonds between like atoms, where their signs can mislead. Hirshfeld's are on another scale, and are usually several times smaller. ", "in_order": [{"state": "the surface before the step", "is": "a minimum", "lengths_Å": {"Ge49–Ge42": 2.45}, "stiff_vibrations_per_cm": [2051, 2074, 2077], "bonded_neighbours_Å": {"Ge42": "Ge37 2.44, Ge49 2.45, Ge50 2.45, Ge34 2.48", "Ge49": "H73 1.54, Ge42 2.45, Ge41 2.45, Ge52 2.50"}, "hirshfeld_charges_e": {"Ge42": -0.01, "Ge49": 0.06}, "gap_eV": {"r²SCAN+rVV10": 1.38, "HSE06-D3(BJ)": 1.75}, "band_edges_from_the_vacuum_eV": {"r²SCAN+rVV10": {"highest_filled": -4.93, "lowest_empty": -3.54}, "HSE06-D3(BJ)": {"highest_filled": -5.11, "lowest_empty": -3.36}}, "dipole_e_Å": -0.02}, {"state": "the arriving gas", "is": "a molecule of HBr", "lengths_Å": {"Br81–H82": 1.42}, "stiff_vibrations_per_cm": [2650], "bonded_neighbours_Å": {"Br81": "H82 1.42", "H82": "Br81 1.42"}, "hirshfeld_charges_e": {"Br81": -0.09, "H82": 0.09}, "homo_lumo_gap_eV": {"r²SCAN+rVV10": 6.77, "HSE06-D3(BJ)": 7.31}}, {"state": "the adsorbed complex", "is": "a minimum off the path, the lowest that was found with the gas whole, which may lie at another site", "energy_eV": -0.21, "lengths_Å": {"Br81–H82": 1.44, "H82–H80": 1.76, "H82–Ge56": 2.91}, "stiff_vibrations_per_cm": [2071, 2073, 2080, 2410], "bonded_neighbours_Å": {"Ge56": "H80 1.56, Ge41 2.45, Ge48 2.45, Ge51 2.50", "H80": "Ge56 1.56", "Br81": "H82 1.44", "H82": "Br81 1.44"}, "hirshfeld_charges_e": {"Ge56": 0.06, "H80": -0.07, "Br81": -0.03, "H82": 0.06}, "gap_eV": {"r²SCAN+rVV10": 1.38, "HSE06-D3(BJ)": 1.75}, "dipole_e_Å": -0.1}, {"state": "the surface after the step", "is": "a minimum", "energy_eV": -0.02, "lengths_Å": {"Ge49–Br81": 2.35, "Ge42–H82": 1.53, "Br81–H82": 2.8, "Ge49–Ge42": 3.79}, "stiff_vibrations_per_cm": [2008, 2072, 2103, 2106], "bonded_neighbours_Å": {"Ge42": "H82 1.53, Ge37 2.43, Ge50 2.43, Ge34 2.43", "Ge49": "H73 1.55, Br81 2.35, Ge52 2.48, Ge41 2.51", "Br81": "Ge49 2.35", "H82": "Ge42 1.53"}, "hirshfeld_charges_e": {"Ge42": 0.04, "Ge49": 0.15, "Br81": -0.12, "H82": -0.09}, "gap_eV": {"r²SCAN+rVV10": 1.42, "HSE06-D3(BJ)": 1.79}, "band_edges_from_the_vacuum_eV": {"r²SCAN+rVV10": {"highest_filled": -5.24, "lowest_empty": -3.82}, "HSE06-D3(BJ)": {"highest_filled": -5.44, "lowest_empty": -3.65}}, "dipole_e_Å": -0.24}]}, "structures": {"about": "Positions in Å of the reacting groups and the atoms that hold them, with the vacuum along +z. The minima and saddles are r²SCAN+rVV10's. The slab is periodic in its plane, so two bonded atoms may be printed a cell apart.", "the surface before the step": "Ge34 5.66 8.48 12.73; Ge37 8.49 5.65 12.45; Ge41 4.33 4.16 14.02; Ge42 7.15 6.98 14.01; Ge49 6.19 5.12 15.28; Ge50 9.01 7.95 15.28; Ge52 7.96 3.36 15.28; H73 5.81 5.51 16.72", "the surface after the step": "Ge34 5.66 8.57 12.63; Ge37 8.46 5.65 12.46; Ge41 4.33 4.10 14.16; Ge42 7.17 7.13 13.89; Ge49 5.99 4.24 16.03; Ge50 8.98 7.97 15.28; Ge52 8.11 3.14 15.36; H73 5.42 3.20 17.04; Br81 6.14 6.09 17.46; H82 6.20 6.23 14.66"}, "run_times": ["search for the step's paths with the learned potential PET-MAD and D3(BJ), 2 runs (82 atoms): 1,092 to 2,946 s each on 16 vCPUs (AMD EPYC, Intel Xeon).", "starts for a second search with the learned potential PET-MAD and D3(BJ), 2 runs (82 atoms): 230 to 233 s each on 8 vCPUs (AMD EPYC).", "searches for saddles and their ends with a learned potential, and not DFT, 2 runs (82 atoms): 22 to 131 s each on one shared H100.", "search for the lowest product with the learned potential PET-MAD and D3(BJ) (82 atoms): 156 s on 16 vCPUs (AMD EPYC).", "r²SCAN+rVV10 relaxation in VASP, with the learned potential PET-MAD choosing the steps, 6 runs (80 to 82 atoms): 279 to 574 s each on 32 vCPUs (AMD EPYC).", "r²SCAN+rVV10 single point in VASP, after a rough start in RPBE, 8 runs (80 to 82 atoms): 227 to 923 s each on 32 vCPUs (AMD EPYC, Intel Xeon).", "r²SCAN+rVV10 relaxation of a molecule in VASP, with the learned potential PET-MAD choosing the steps (2 atoms): 61 s on 8 vCPUs (AMD EPYC).", "r²SCAN+rVV10 single point of a molecule in VASP, after a rough start in RPBE (2 atoms): 95 s on 8 vCPUs (AMD EPYC).", "r²SCAN+rVV10 relaxation in VASP, by BFGS steps, 2 runs (82 atoms): 972 to 2,103 s each on 32 vCPUs (AMD EPYC, Intel Xeon).", "rev-vdW-DF2 single point in VASP, after a rough start in RPBE, 7 runs (80 to 82 atoms): 167 to 360 s each on 16 vCPUs (AMD EPYC, Intel Xeon).", "RPBE single point in VASP, after a rough start in RPBE, 7 runs (80 to 82 atoms): 113 to 163 s each on 16 vCPUs (AMD EPYC, Intel Xeon).", "HSE06-D3(BJ) single point in VASP, after a rough start in RPBE, 7 runs (80 to 82 atoms): 536 to 1,015 s each on 32 vCPUs (AMD EPYC, Intel Xeon).", "rev-vdW-DF2 single point of a molecule in VASP, after a rough start in RPBE (2 atoms): 32 s on 8 vCPUs (AMD EPYC).", "RPBE single point of a molecule in VASP, after a rough start in RPBE (2 atoms): 15 s on 8 vCPUs (AMD EPYC).", "HSE06-D3(BJ) single point of a molecule in VASP, after a rough start in RPBE (2 atoms): 23 s on 8 vCPUs (AMD EPYC).", "r²SCAN+rVV10 force constants by finite differences in VASP, 5 runs (80 to 82 atoms): 6,075 to 9,509 s each on 32 vCPUs (AMD EPYC, Intel Xeon).", "r²SCAN+rVV10 force constants by finite differences in VASP (2 atoms): 238 s on 8 vCPUs (AMD EPYC).", "r²SCAN+rVV10 search for saddles and their ends in VASP, with the learned potential PET-MAD choosing the steps (82 atoms): 12,272 s on 32 vCPUs (Intel Xeon)."]}